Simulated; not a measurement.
{"formula": "CuIn2Se4", "space_group": "C2/m", "property": "electric field gradients and quadrupole couplings", "method": {"name": "r²SCAN+rVV10", "program": "dft", "known_error": "In our tests on 74 crystals, 83 quadrupole couplings of various elements lay typically 10% from the measured ones, and within 25% four times in five, though small ones can be far off."}, "notes": ["The gradients are for atoms at rest. Vzz is the tensor's principal value of largest size. A coupling is the size of eQVzz/h, for the isotope's tabulated quadrupole moment Q (Stone, IAEA, INDC(NDS)-0833, 2021). A site's number counts its element's sites in the structure's order.", "Spin–orbit coupling is left out, which can move the gradients at and beside In. In our tests it moved some heavy elements' by next to nothing, and Bi's in Bi₂Se₃ by over half."], "caution": "Some of these results are doubtful; see the notes after them.", "structure": {"cell": {"a": 12.628, "b": 3.86, "c": 6.987, "beta": 105.14}, "sites": [["Cu", "2a", 0, 0, 0], ["In", "4i", 0.3032, 0, 0.3245], ["Se", "4i", 0.1125, 0, 0.4213], ["Se", "4i", 0.3765, 0, 0.0126]], "relaxed_in": "r²SCAN+rVV10", "starting_structure": "a calculated one from the Alexandria database"}, "values": {"sites": {"Cu": {"Vzz_1e21_V_per_m2": -2.87, "asymmetry": 0.14, "Vzz_axis": "at 88° to its shortest bond (to Se)", "isotope": "63Cu", "quadrupole_coupling_size_MHz": 15.3, "highest_NQR_line_MHz": 7.67}, "In": {"Vzz_1e21_V_per_m2": -10.1, "asymmetry": 0.18, "isotope": "115In", "quadrupole_coupling_size_MHz": 189, "highest_NQR_line_MHz": 31.4}, "Se1": {"Vzz_1e21_V_per_m2": 8.1, "asymmetry": 0.18}, "Se2": {"Vzz_1e21_V_per_m2": 15.8, "asymmetry": 1.0}}}, "ground_state": {"method": "r²SCAN+rVV10", "program": "dft", "energy_above_hull_meV_per_atom": 74, "magnetic_order": "none"}, "notes_on_the_results": {"notes": ["By Löwdin's projections, Cu's d orbitals hold 9.66 electrons, and dxy + dx²−y² − (dxz + dyz)/2 − dz² is −0.23, with z along the axis of Vzz. These counts move charge from anions to cations, so they compare only between sites with like neighbours, and to about 0.03 electron. A positive imbalance makes Vzz more positive, but uneven p orbitals, which aren't counted, often outweigh it.", "At In, Se1 and Se2, a coarser mesh of k-points may change the gradient by up to a quarter, or by 0.04 × 10²¹ V/m² where it is small.", "Where the asymmetry is near 1, Vzz's sign and axis say little.", "The remaining notes are on the crystal's structure and ground state.", "Another structure of this formula, one from the Materials Project in space group I-4, lies 22 meV per atom below the crystal."]}, "run_times": {"this_property": ["r²SCAN+rVV10 single point with electric field gradients, 2 runs (7 atoms): 24 s (1,152 k-points) and 41 s (2,940 k-points) on 16 vCPUs (Intel Xeon).", "r²SCAN+rVV10 single point (7 atoms, 588 k-points): 16 s on 16 vCPUs (Intel Xeon).", "Together these used 22 vCPU-minutes."]}}